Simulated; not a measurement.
{"formula": "PdAg6Zn10", "space_group": "P-31m", "property": "optical response and colour of a metal", "method": {"name": "r²SCAN", "program": "dft", "known_error": "In our tests on 21 metals, its reflectance near 633 nm missed the measured one by 4 percentage points in the median, but by 19 to 28 in copper, TiN and AuAl₂, and in an earlier test by 38 in VN."}, "notes": ["The spectrum is that of independent particles, without local fields or spin–orbit coupling. The free electrons' damping isn't calculated, but taken as 0.1 eV. The transitions between bands are smeared by 0.1 eV, and their lifetimes, which would smooth peaks and dips, are left out.", "A reflectance is a flat surface's at normal incidence, and the colour is that of its mirror reflection in daylight. They and ε are means over polarisations. The film is free-standing and has that mean ε, and the sunlight is AM1.5G. The sphere is far smaller than the wavelength, and a value for a range is a mean over photon energy.", "r²SCAN puts the filled d bands of Ag too high, so any transitions from them begin too low, in a true metal by some tenths of an eV.", "The lowest plasmon is taken as the first energy at which ε₁ rises through zero with an ε₂ under 2, or under 5 if that zero is sharp. The strongest peak of energy loss can lie far higher. Over 8 eV ε₁ often grazes zero, so the plasmon can be many eV wide, and another zero could have counted. Its energy hasn't been tested against measurement."], "structure": {"cell": {"a": 7.624, "c": 5.269}, "sites": [["Pd", "1a", 0, 0, 0], ["Ag", "6k", 0.3774, 0, 0.2077], ["Zn", "2c", "1/3", "2/3", 0], ["Zn", "2d", "1/3", "2/3", 0.5], ["Zn", "6k", 0.2649, 0, 0.6871]], "relaxed_in": "r²SCAN", "starting_structure": "a calculated one from the Alexandria database"}, "values": {"unscreened_plasma_energy_of_free_electrons_eV": 6.1, "least_unscreened_plasma_energy_over_polarisations_eV": 5.48, "polarisation_of_plasmon_and_onset": "along c", "lowest_plasmon_eV": 10.47, "interband_onset_eV": null, "reflectance_percent": {"450 nm": 69, "550 nm": 68, "633 nm": 76, "650 nm": 76}, "permittivity_at_633_nm": {"ε1": -17, "ε2": 16}, "interband_ε2": {"0.5 eV": 153, "0.75 eV": 64, "1 eV": 38, "1.25 eV": 27, "1.5 eV": 22, "2 eV": 16, "3 eV": 10, "5 eV": 3.1}, "plasmonic_quality_−ε1/ε2_at_633_nm": 1.0, "colour_CIELAB": {"L*": 87, "a*": 4, "b*": 1, "C*": 4}, "sunlight_absorbed_by_an_opaque_piece_percent": 22, "daylight_through_a_10_nm_film_percent": 23, "width_of_hyperbolic_range_eV": 0.0, "absorption_of_a_small_sphere_in_water_um2_per_um3": {"400 to 700 nm": 14, "700 to 1350 nm": 2.5}, "mean_interband_ε2_from_800_to_2500_nm": 50}, "ground_state": {"method": "r²SCAN", "program": "dft", "energy_above_hull_meV_per_atom": 95, "magnetic_order": "none"}, "notes_on_the_results": {"notes": ["The free electrons' plasma energy is 6.10 eV (5.5 across c and 7.2 along c). The plasmon is given for light polarised along c, where the crystal conducts best. That polarisation's ε₁ first rises through zero at 8.03 eV, but with an ε₂ of 2.2 that is too damped to count as a plasmon. With such a loss a zero counts only if its width is under a fifth of its energy, and this one's width is 6.73 eV. The lowest zero that is sharp, or has little loss, is the plasmon at 10.47 eV.", "For light polarised along c, the ε₂ of the transitions between bands is already over 1 at 0.3 eV, the lowest energy that is looked at, so no onset is given. A clear window, in which it stays under 1 just above the plasmon, is looked for only where the plasmon lies under 5 eV.", "At 633 nm, depending on the polarisation, it reflects 73% across c and 81% along c, a contrast of 8 points.", "The absorption of a small sphere of it in water has no strong, clear peak between 0.5 and 5 eV, but rises to 165 μm² per μm³ by 5 eV. The sphere's plasmon needs ε₁ near −3.5 and a small ε₂."]}, "run_times": {"this_property": ["r²SCAN single point with independent-particle optics (17 atoms, 288 k-points, 213 bands, k·p interpolation between the k-points): 6.5 min on 4 vCPUs (Intel Xeon)."]}}